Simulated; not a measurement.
{"formula": "Rb2CaPaSe4", "space_group": "P2/m", "property": "magnetic ground state among collinear orders", "method": {"name": "r²SCAN+rVV10", "program": "dft", "known_error": "On compounds of Ce, Yb and the actinides in our tests, it told rightly whether a magnet has a net moment or is an antiferromagnet in 29 of 41, and gave moments to 30 of 43 that have no magnetic order. Its competing phases and elements may have used any of our builds. Put on one zero, their energies agreed within 0.13 meV per atom in nine of ten, but about one magnetic run in fifty ended in another state."}, "notes": ["The moments are spins alone, and a site's is that within a sphere whose radius is about 0.4 of its atom's shortest bond.", "The values with spin–orbit coupling rest on a further run, with no atom moved and the spins started along c. All the others leave it out.", "Few compounds of Pa have been made, so a missing competing phase is likelier than usual.", "A partly filled 5f shell has several states in r²SCAN, and a calculation can end in one that is up to 0.1 eV per atom above the lowest, with another gap and another ranking of the magnetic orders.", "The moments on protactinium are the spins alone, without the orbital moment, which opposes the spin and is usually as large or larger. The real moments on protactinium, and their order, may be quite different, or they may vanish.", "The fillings of the 5f orbitals in these states weren't compared, so some of the difference between them may not be a coupling of the spins.", "r²SCAN puts the filled 5f levels of protactinium too high and the empty ones too low, so the real gap may be much wider than r²SCAN's.", "With spin–orbit coupling a gap in r²SCAN+rVV10 is usually too narrow, so it needn't be nearer the real one than the gap without."], "caution": "Some of these results are doubtful; see the notes after them.", "structure": {"cell": {"a": 7.398, "b": 4.321, "c": 8.249, "beta": 107.47}, "sites": [["Rb", "1a", 0, 0, 0], ["Rb", "1e", 0.5, 0.5, 0], ["Ca", "1f", 0, 0.5, 0.5], ["Pa", "1g", 0.5, 0, 0.5], ["Se", "2m", 0.2453, 0, 0.6983], ["Se", "2n", 0.2756, 0.5, 0.3004]], "relaxed_in": "r²SCAN+rVV10", "starting_structure": "a calculated one from the Alexandria database"}, "values": {"magnetic_order": "antiferromagnetic", "kind_of_order_is_decided_in_this_method": true, "net_moment_μB_per_formula_unit": 0.0, "site_moments_μB": {"Pa": [0.98, -0.98]}, "with_spin_orbit": {"sizes_of_spin_moments_μB": {"Pa": 0.89}}, "without_it_on_the_same_k_points": {"sizes_of_spin_moments_μB": {"Pa": 0.98}}, "list_of_orders": [{"order": "the ground state's order (spins opposed in all of the Pa–Pa pairs at 4.28 Å, none at 7.42 Å and none at 8.25 Å)", "energy_meV_per_magnetic_atom": -132}, {"order": "spins opposed in all of the Pa–Pa pairs at 4.28 Å, none at 7.42 Å and all at 8.25 Å", "energy_meV_per_magnetic_atom": -132}, {"order": "spins opposed in all of the Pa–Pa pairs at 4.28 Å, all at 7.42 Å and none at 8.25 Å", "energy_meV_per_magnetic_atom": -132}, {"order": "spins opposed in all of the Pa–Pa pairs at 4.28 Å, all at 7.42 Å and all at 8.25 Å", "energy_meV_per_magnetic_atom": -131}, {"order": "parallel spins", "energy_meV_per_magnetic_atom": 0}]}, "ground_state": {"method": "r²SCAN+rVV10", "program": "dft", "energy_above_hull_meV_per_atom": 0}, "notes_on_the_results": {"notes": ["By their coarse meshes of k-points, the list's energies can be several meV off.", "Spins are opposed in all of the Pa–Pa pairs at 4.32 Å. The spins form alternating (010) layers, 4.3 Å apart.", "This is the lowest state found from nine collinear starts. The list's distances and energies, per Pa, are from rougher runs with fewer k-points, on the structure relaxed from parallel spins. With the two compared states relaxed and with the full k-points, this state lies 123 meV per Pa below parallel spins. The list leaves out further states, from 0.0 up."]}}